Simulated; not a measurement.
{"formula": "Sc10Sb3As3", "space_group": "P-62m", "property": "electric field gradients and quadrupole couplings", "method": {"name": "r²SCAN", "program": "dft", "known_error": "In our tests on 74 crystals, none a known magnet or with a U, 83 quadrupole couplings lay typically 10% from the measured ones, but small ones can be far off, and in four salts with nearly degenerate d orbitals Fe's Mössbauer splittings were mostly 1.6 to 3 times too large."}, "notes": ["The gradients are for atoms at rest. Vzz is the tensor's principal value of largest size. A coupling is the size of eQVzz/h, for the isotope's tabulated quadrupole moment Q (Stone, IAEA, INDC(NDS)-0833, 2021). A site's number counts its element's sites in the structure's order.", "Spin–orbit coupling is left out, which can move the gradients at and beside Sb. In our tests it moved some heavy elements' by next to nothing, and Bi's in Bi₂Se₃ by over half.", "The gradients are those of the magnetic state, whose order, uneven filling of the orbitals or slight distortion can give a site a gradient or an asymmetry that the structure's symmetry forbids. Where it makes a site's atoms differ, the largest is given. An NQR line leaves out the hyperfine field of that order, which would split it.", "The remaining notes are on the crystal's structure and ground state.", "r²SCAN can give a metal moments that are too large, or that the real one lacks, and can choose the wrong order."], "caution": "Some of these results are doubtful; see the notes after them.", "structure": {"cell": {"a": 8.216, "c": 5.798}, "sites": [["Sc", "3f", 0.2469, 0, 0], ["Sc", "3g", 0.7529, 0, 0.5], ["Sc", "4h", "1/3", "2/3", 0.2579], ["Sb", "3f", 0.6106, 0, 0], ["As", "3g", 0.3803, 0, 0.5]], "relaxed_in": "r²SCAN", "starting_structure": "a calculated one from the Alexandria database"}, "values": {"sites": {"Sc1": {"Vzz_1e21_V_per_m2": -2.7, "asymmetry": 0.99, "isotope": "45Sc", "quadrupole_coupling_size_MHz": 14.3, "highest_NQR_line_MHz": 2.75}, "Sc2": {"Vzz_1e21_V_per_m2": -2.47, "asymmetry": 0.31, "isotope": "45Sc", "quadrupole_coupling_size_MHz": 13.1, "highest_NQR_line_MHz": 2.79}, "Sc3": {"Vzz_1e21_V_per_m2": 0.68, "asymmetry": 0.0, "isotope": "45Sc", "quadrupole_coupling_size_MHz": 3.61, "highest_NQR_line_MHz": 0.774}, "Sb": {"Vzz_1e21_V_per_m2": 7.89, "asymmetry": 0.05, "isotope": "121Sb", "quadrupole_coupling_size_MHz": 104, "highest_NQR_line_MHz": 31.1}, "As": {"Vzz_1e21_V_per_m2": 4.14, "asymmetry": 0.14, "Vzz_axis": "along c", "isotope": "75As", "quadrupole_coupling_size_MHz": 31.1, "highest_NQR_line_MHz": 15.6}}}, "ground_state": {"method": "r²SCAN", "program": "dft", "energy_above_hull_meV_per_atom": 71, "magnetic_order": "ferromagnetic", "kind_of_order_is_decided_in_this_method": false}, "notes_on_the_results": {"notes": ["By Löwdin's projections, As's p orbital along the axis of Vzz holds 1.34 electrons, and the two across it 1.38 each on average. These counts move charge from anions to cations, so they compare only between sites with like neighbours, and to about 0.03 electron. In our tests an imbalance of under 0.2 electron followed the gradient poorly.", "At Sc1, Sc2, Sc3 and Sb, a coarser mesh of k-points may change the gradient by up to a quarter, or by 0.04 × 10²¹ V/m² where it is small.", "Where the asymmetry is near 1, Vzz's sign and axis say little.", "The remaining notes are on the crystal's structure and ground state.", "The magnetic order is undecided, since the lowest states are too close to rank with confidence."]}, "run_times": {"this_property": ["r²SCAN single point with electric field gradients, 2 runs (16 atoms, spin-polarised): 58 s (324 k-points) and 85 s (704 k-points) on 16 vCPUs (AMD EPYC).", "r²SCAN single point (16 atoms, 324 k-points, spin-polarised): 62 s on 16 vCPUs (AMD EPYC).", "Together these used 55 vCPU-minutes."]}}